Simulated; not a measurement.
{"series": "on hydroxylated monoclinic HfO₂(-111), with 2.3 terminal OH and 2.3 bridging OH per nm²: CuL₂ binds at O–H and loses L as HL", "what_changes": "the ligand L", "about": "These values are gathered from the members' own records, and the series may have further members that aren't given here. A pair of members is compared in the methods that have both. The methods disagree on it if two put it in opposite orders, each by more than any stated margin, and it's otherwise too close to tell if one is within that margin. Signs are counted likewise. A percentage is null where the mean size is within the margin. Agreement between methods doesn't show that they're right.", "quantities": [{"quantity": "the barrier from the lowest earlier minimum on the surface to the saddle, in eV", "methods_and_checks": ["Plane-wave PAW DFT on slabs in the DFT code, with no zero-point terms. A learned potential proposed the structures, r²SCAN+rVV10 converged them, and any other method is a single point on those. This sort of step missed our check against measurements. Against 4 measured apparent activation energies, of silanes with silica's OH and of water with Al–CH₃, with zero-point terms added, r²SCAN+rVV10 was off by 0.27 eV on average (31% of their mean size), and too low in 2. On the same structures the error was 0.26 eV (30%) in HSE06-D3(BJ), 0.28 eV (33%) in rev-vdW-DF2, 0.48 eV (56%) in RPBE. Of 5 differences over 0.3 eV between those cases, r²SCAN+rVV10 had the right sign in 3, and was off by 0.45 eV (55%) on average. One reference was measured in supercritical CO₂, and one is our slope through two measured rates. No barrier of a metal precursor, or on a nitride, was checked. As a rough test of energies, one molecule's ligand exchanges in r²SCAN+rVV10 released this share of a whole cycle's measured heat, which includes the film's condensation: 72% for Al₂O₃. RPBE has no dispersion term, so can put a state that dispersion binds, as it does a large adsorbed molecule, far too high. The methods' agreement is therefore also counted without it."], "members": [{"member": "acac", "note": "Its own record lists a doubt.", "r²SCAN+rVV10": 1.21, "HSE06-D3(BJ)": 1.22, "rev-vdW-DF2": 1.19, "RPBE": 1.34, "ωB97M-V": 1.23}, {"member": "dmap", "note": "Its own record lists a doubt. Its largest rise ends at a product far above its lowest.", "r²SCAN+rVV10": 0.22, "HSE06-D3(BJ)": 0.21, "rev-vdW-DF2": 0.23, "RPBE": 0.33, "ωB97M-V": 0.26}, {"member": "hfac", "note": "Its own record lists a doubt.", "r²SCAN+rVV10": 1.14, "HSE06-D3(BJ)": 1.12, "rev-vdW-DF2": 0.97, "RPBE": 0.7, "ωB97M-V": 1.2}], "agreement": {"margin": 0.03, "all methods but RPBE": {"on_each_member's_sign": {"agree": 3, "disagree": 0}, "on_each_pair's_order": {"agree": 2, "disagree": 0, "too_close_to_tell": 1}}, "all methods": {"on_each_member's_sign": {"agree": 3, "disagree": 0}, "on_each_pair's_order": {"agree": 2, "disagree": 0, "too_close_to_tell": 1}}, "HSE06-D3(BJ) against r²SCAN+rVV10": {"on_each_member's_sign": {"agree": 3, "disagree": 0}, "on_each_pair's_order": {"agree": 3, "disagree": 0}, "mean_difference": -0.00667, "mean_absolute_difference_as_percent_of_the_mean_size": 1.6, "mean_absolute_difference_in_changes_between_members_as_percent_of_their_mean_size": 3.0}, "rev-vdW-DF2 against r²SCAN+rVV10": {"on_each_member's_sign": {"agree": 3, "disagree": 0}, "on_each_pair's_order": {"agree": 3, "disagree": 0}, "mean_difference": -0.06, "mean_absolute_difference_as_percent_of_the_mean_size": 7.8, "mean_absolute_difference_in_changes_between_members_as_percent_of_their_mean_size": 18.2}, "ωB97M-V against r²SCAN+rVV10": {"on_each_member's_sign": {"agree": 3, "disagree": 0}, "on_each_pair's_order": {"agree": 2, "disagree": 0, "too_close_to_tell": 1}, "mean_difference": 0.04, "mean_absolute_difference_as_percent_of_the_mean_size": 4.7, "mean_absolute_difference_in_changes_between_members_as_percent_of_their_mean_size": 4.0}, "RPBE against r²SCAN+rVV10": {"on_each_member's_sign": {"agree": 3, "disagree": 0}, "on_each_pair's_order": {"agree": 3, "disagree": 0}, "mean_difference": -0.0667, "mean_absolute_difference_as_percent_of_the_mean_size": 26.5, "mean_absolute_difference_in_changes_between_members_as_percent_of_their_mean_size": 57.6}}}, {"quantity": "the largest rise on the whole way from the reactants to the products, any desorption included, in eV", "methods_and_checks": ["Plane-wave PAW DFT on slabs in the DFT code, with no zero-point terms. A learned potential proposed the structures, r²SCAN+rVV10 converged them, and any other method is a single point on those. This sort of step missed our check against measurements. Against 4 measured apparent activation energies, of silanes with silica's OH and of water with Al–CH₃, with zero-point terms added, r²SCAN+rVV10 was off by 0.27 eV on average (31% of their mean size), and too low in 2. On the same structures the error was 0.26 eV (30%) in HSE06-D3(BJ), 0.28 eV (33%) in rev-vdW-DF2, 0.48 eV (56%) in RPBE. Of 5 differences over 0.3 eV between those cases, r²SCAN+rVV10 had the right sign in 3, and was off by 0.45 eV (55%) on average. One reference was measured in supercritical CO₂, and one is our slope through two measured rates. No barrier of a metal precursor, or on a nitride, was checked. As a rough test of energies, one molecule's ligand exchanges in r²SCAN+rVV10 released this share of a whole cycle's measured heat, which includes the film's condensation: 72% for Al₂O₃. RPBE has no dispersion term, so can put a state that dispersion binds, as it does a large adsorbed molecule, far too high. The methods' agreement is therefore also counted without it."], "members": [{"member": "acac", "note": "Its own record lists a doubt.", "r²SCAN+rVV10": 2.01, "HSE06-D3(BJ)": 2.03, "rev-vdW-DF2": 1.68, "RPBE": 1.74, "ωB97M-V": 2.1}, {"member": "dmap", "note": "Its own record lists a doubt. Its largest rise ends at a product far above its lowest.", "r²SCAN+rVV10": 2.15, "HSE06-D3(BJ)": 2.2, "rev-vdW-DF2": 1.76, "RPBE": 0.9, "ωB97M-V": 2.32}, {"member": "hfac", "note": "Its own record lists a doubt.", "r²SCAN+rVV10": 2.38, "HSE06-D3(BJ)": 2.11, "rev-vdW-DF2": 1.79, "RPBE": 1.53, "ωB97M-V": 2.42}], "agreement": {"margin": 0.03, "all methods but RPBE": {"on_each_member's_sign": {"agree": 3, "disagree": 0}, "on_each_pair's_order": {"agree": 2, "disagree": 1}}, "all methods": {"on_each_member's_sign": {"agree": 3, "disagree": 0}, "on_each_pair's_order": {"agree": 0, "disagree": 3}}, "HSE06-D3(BJ) against r²SCAN+rVV10": {"on_each_member's_sign": {"agree": 3, "disagree": 0}, "on_each_pair's_order": {"agree": 2, "disagree": 1}, "mean_difference": -0.0667, "mean_absolute_difference_as_percent_of_the_mean_size": 5.2, "mean_absolute_difference_in_changes_between_members_as_percent_of_their_mean_size": 86.5}, "rev-vdW-DF2 against r²SCAN+rVV10": {"on_each_member's_sign": {"agree": 3, "disagree": 0}, "on_each_pair's_order": {"agree": 2, "disagree": 0, "too_close_to_tell": 1}, "mean_difference": -0.437, "mean_absolute_difference_as_percent_of_the_mean_size": 20.0, "mean_absolute_difference_in_changes_between_members_as_percent_of_their_mean_size": 70.3}, "ωB97M-V against r²SCAN+rVV10": {"on_each_member's_sign": {"agree": 3, "disagree": 0}, "on_each_pair's_order": {"agree": 3, "disagree": 0}, "mean_difference": 0.1, "mean_absolute_difference_as_percent_of_the_mean_size": 4.6, "mean_absolute_difference_in_changes_between_members_as_percent_of_their_mean_size": 35.1}, "RPBE against r²SCAN+rVV10": {"on_each_member's_sign": {"agree": 3, "disagree": 0}, "on_each_pair's_order": {"agree": 1, "disagree": 2}, "mean_difference": -0.79, "mean_absolute_difference_as_percent_of_the_mean_size": 36.2, "mean_absolute_difference_in_changes_between_members_as_percent_of_their_mean_size": 264.9}}}, {"quantity": "the saddle's energy from the gas, in eV", "methods_and_checks": ["Plane-wave PAW DFT on slabs in the DFT code, with no zero-point terms. A learned potential proposed the structures, r²SCAN+rVV10 converged them, and any other method is a single point on those. This sort of step missed our check against measurements. Against 4 measured apparent activation energies, of silanes with silica's OH and of water with Al–CH₃, with zero-point terms added, r²SCAN+rVV10 was off by 0.27 eV on average (31% of their mean size), and too low in 2. On the same structures the error was 0.26 eV (30%) in HSE06-D3(BJ), 0.28 eV (33%) in rev-vdW-DF2, 0.48 eV (56%) in RPBE. Of 5 differences over 0.3 eV between those cases, r²SCAN+rVV10 had the right sign in 3, and was off by 0.45 eV (55%) on average. One reference was measured in supercritical CO₂, and one is our slope through two measured rates. No barrier of a metal precursor, or on a nitride, was checked. As a rough test of energies, one molecule's ligand exchanges in r²SCAN+rVV10 released this share of a whole cycle's measured heat, which includes the film's condensation: 72% for Al₂O₃. RPBE has no dispersion term, so can put a state that dispersion binds, as it does a large adsorbed molecule, far too high. The methods' agreement is therefore also counted without it."], "members": [{"member": "acac", "note": "Its own record lists a doubt.", "r²SCAN+rVV10": -1.25, "HSE06-D3(BJ)": -1.38, "rev-vdW-DF2": -0.67, "RPBE": 1.74, "ωB97M-V": -1.4}, {"member": "dmap", "note": "Its own record lists a doubt. Its largest rise ends at a product far above its lowest.", "r²SCAN+rVV10": -1.98, "HSE06-D3(BJ)": -2.12, "rev-vdW-DF2": -1.5, "RPBE": 0.9, "ωB97M-V": -2.16}, {"member": "hfac", "note": "Its own record lists a doubt.", "r²SCAN+rVV10": -1.54, "HSE06-D3(BJ)": -1.38, "rev-vdW-DF2": -0.89, "RPBE": 1.53, "ωB97M-V": -1.61}], "agreement": {"margin": 0.03, "all methods but RPBE": {"on_each_member's_sign": {"agree": 3, "disagree": 0}, "on_each_pair's_order": {"agree": 2, "disagree": 0, "too_close_to_tell": 1}}, "all methods": {"on_each_member's_sign": {"agree": 0, "disagree": 3}, "on_each_pair's_order": {"agree": 2, "disagree": 0, "too_close_to_tell": 1}}, "HSE06-D3(BJ) against r²SCAN+rVV10": {"on_each_member's_sign": {"agree": 3, "disagree": 0}, "on_each_pair's_order": {"agree": 2, "disagree": 0, "too_close_to_tell": 1}, "mean_difference": -0.0367, "mean_absolute_difference_as_percent_of_the_mean_size": 9.0, "mean_absolute_difference_in_changes_between_members_as_percent_of_their_mean_size": 41.1}, "rev-vdW-DF2 against r²SCAN+rVV10": {"on_each_member's_sign": {"agree": 3, "disagree": 0}, "on_each_pair's_order": {"agree": 3, "disagree": 0}, "mean_difference": 0.57, "mean_absolute_difference_as_percent_of_the_mean_size": 35.8, "mean_absolute_difference_in_changes_between_members_as_percent_of_their_mean_size": 23.3}, "ωB97M-V against r²SCAN+rVV10": {"on_each_member's_sign": {"agree": 3, "disagree": 0}, "on_each_pair's_order": {"agree": 3, "disagree": 0}, "mean_difference": -0.133, "mean_absolute_difference_as_percent_of_the_mean_size": 8.4, "mean_absolute_difference_in_changes_between_members_as_percent_of_their_mean_size": 15.1}, "RPBE against r²SCAN+rVV10": {"on_each_member's_sign": {"agree": 0, "disagree": 3}, "on_each_pair's_order": {"agree": 3, "disagree": 0}, "mean_difference": 2.98, "mean_absolute_difference_as_percent_of_the_mean_size": 187.4, "mean_absolute_difference_in_changes_between_members_as_percent_of_their_mean_size": 26.0}}}, {"quantity": "the adsorption energy, in eV", "methods_and_checks": ["Plane-wave PAW DFT on slabs in the DFT code, with no zero-point terms. A learned potential proposed the structures, r²SCAN+rVV10 converged them, and any other method is a single point on those. This sort of step missed our check against measurements. Against 4 measured apparent activation energies, of silanes with silica's OH and of water with Al–CH₃, with zero-point terms added, r²SCAN+rVV10 was off by 0.27 eV on average (31% of their mean size), and too low in 2. On the same structures the error was 0.26 eV (30%) in HSE06-D3(BJ), 0.28 eV (33%) in rev-vdW-DF2, 0.48 eV (56%) in RPBE. Of 5 differences over 0.3 eV between those cases, r²SCAN+rVV10 had the right sign in 3, and was off by 0.45 eV (55%) on average. One reference was measured in supercritical CO₂, and one is our slope through two measured rates. No barrier of a metal precursor, or on a nitride, was checked. As a rough test of energies, one molecule's ligand exchanges in r²SCAN+rVV10 released this share of a whole cycle's measured heat, which includes the film's condensation: 72% for Al₂O₃. RPBE has no dispersion term, so can put a state that dispersion binds, as it does a large adsorbed molecule, far too high. The methods' agreement is therefore also counted without it."], "members": [{"member": "acac", "note": "Its own record lists a doubt.", "r²SCAN+rVV10": -2.46, "HSE06-D3(BJ)": -2.6, "rev-vdW-DF2": -1.85, "RPBE": 0.4, "ωB97M-V": -2.63}, {"member": "dmap", "note": "Its own record lists a doubt. Its largest rise ends at a product far above its lowest.", "r²SCAN+rVV10": -2.2, "HSE06-D3(BJ)": -2.33, "rev-vdW-DF2": -1.74, "RPBE": 0.57, "ωB97M-V": -2.42}, {"member": "hfac", "note": "Its own record lists a doubt.", "r²SCAN+rVV10": -2.68, "HSE06-D3(BJ)": -2.5, "rev-vdW-DF2": -1.87, "RPBE": 0.83, "ωB97M-V": -2.8}], "agreement": {"margin": 0.03, "all methods but RPBE": {"on_each_member's_sign": {"agree": 3, "disagree": 0}, "on_each_pair's_order": {"agree": 2, "disagree": 1}}, "all methods": {"on_each_member's_sign": {"agree": 0, "disagree": 3}, "on_each_pair's_order": {"agree": 1, "disagree": 2}}, "HSE06-D3(BJ) against r²SCAN+rVV10": {"on_each_member's_sign": {"agree": 3, "disagree": 0}, "on_each_pair's_order": {"agree": 2, "disagree": 1}, "mean_difference": -0.03, "mean_absolute_difference_as_percent_of_the_mean_size": 6.1, "mean_absolute_difference_in_changes_between_members_as_percent_of_their_mean_size": 66.7}, "rev-vdW-DF2 against r²SCAN+rVV10": {"on_each_member's_sign": {"agree": 3, "disagree": 0}, "on_each_pair's_order": {"agree": 2, "disagree": 0, "too_close_to_tell": 1}, "mean_difference": 0.627, "mean_absolute_difference_as_percent_of_the_mean_size": 25.6, "mean_absolute_difference_in_changes_between_members_as_percent_of_their_mean_size": 72.9}, "ωB97M-V against r²SCAN+rVV10": {"on_each_member's_sign": {"agree": 3, "disagree": 0}, "on_each_pair's_order": {"agree": 3, "disagree": 0}, "mean_difference": -0.17, "mean_absolute_difference_as_percent_of_the_mean_size": 6.9, "mean_absolute_difference_in_changes_between_members_as_percent_of_their_mean_size": 20.8}, "RPBE against r²SCAN+rVV10": {"on_each_member's_sign": {"agree": 0, "disagree": 3}, "on_each_pair's_order": {"agree": 1, "disagree": 2}, "mean_difference": 3.05, "mean_absolute_difference_as_percent_of_the_mean_size": 124.5, "mean_absolute_difference_in_changes_between_members_as_percent_of_their_mean_size": 154.2}}}, {"quantity": "the reaction energy, in eV", "methods_and_checks": ["Plane-wave PAW DFT on slabs in the DFT code, with no zero-point terms. A learned potential proposed the structures, r²SCAN+rVV10 converged them, and any other method is a single point on those. This sort of step missed our check against measurements. Against 4 measured apparent activation energies, of silanes with silica's OH and of water with Al–CH₃, with zero-point terms added, r²SCAN+rVV10 was off by 0.27 eV on average (31% of their mean size), and too low in 2. On the same structures the error was 0.26 eV (30%) in HSE06-D3(BJ), 0.28 eV (33%) in rev-vdW-DF2, 0.48 eV (56%) in RPBE. Of 5 differences over 0.3 eV between those cases, r²SCAN+rVV10 had the right sign in 3, and was off by 0.45 eV (55%) on average. One reference was measured in supercritical CO₂, and one is our slope through two measured rates. No barrier of a metal precursor, or on a nitride, was checked. As a rough test of energies, one molecule's ligand exchanges in r²SCAN+rVV10 released this share of a whole cycle's measured heat, which includes the film's condensation: 72% for Al₂O₃. RPBE has no dispersion term, so can put a state that dispersion binds, as it does a large adsorbed molecule, far too high. The methods' agreement is therefore also counted without it."], "members": [{"member": "acac", "note": "Its own record lists a doubt.", "r²SCAN+rVV10": -0.68, "HSE06-D3(BJ)": -0.87, "rev-vdW-DF2": -0.48, "RPBE": 0.33, "ωB97M-V": -0.75}, {"member": "dmap", "note": "Its own record lists a doubt. Its largest rise ends at a product far above its lowest.", "r²SCAN+rVV10": -1.39, "HSE06-D3(BJ)": -1.63, "rev-vdW-DF2": -1.09, "RPBE": -0.22, "ωB97M-V": -1.54}, {"member": "hfac", "note": "Its own record lists a doubt. In RPBE another of its products lies lower.", "r²SCAN+rVV10": -0.46, "HSE06-D3(BJ)": -0.43, "rev-vdW-DF2": -0.13, "RPBE": 1.1, "ωB97M-V": -0.49}], "agreement": {"margin": 0.03, "all methods but RPBE": {"on_each_member's_sign": {"agree": 3, "disagree": 0}, "on_each_pair's_order": {"agree": 3, "disagree": 0}}, "all methods": {"on_each_member's_sign": {"agree": 1, "disagree": 2}, "on_each_pair's_order": {"agree": 3, "disagree": 0}}, "HSE06-D3(BJ) against r²SCAN+rVV10": {"on_each_member's_sign": {"agree": 3, "disagree": 0}, "on_each_pair's_order": {"agree": 3, "disagree": 0}, "mean_difference": -0.133, "mean_absolute_difference_as_percent_of_the_mean_size": 18.2, "mean_absolute_difference_in_changes_between_members_as_percent_of_their_mean_size": 29.0}, "rev-vdW-DF2 against r²SCAN+rVV10": {"on_each_member's_sign": {"agree": 3, "disagree": 0}, "on_each_pair's_order": {"agree": 3, "disagree": 0}, "mean_difference": 0.277, "mean_absolute_difference_as_percent_of_the_mean_size": 32.8, "mean_absolute_difference_in_changes_between_members_as_percent_of_their_mean_size": 14.0}, "ωB97M-V against r²SCAN+rVV10": {"on_each_member's_sign": {"agree": 3, "disagree": 0}, "on_each_pair's_order": {"agree": 3, "disagree": 0}, "mean_difference": -0.0833, "mean_absolute_difference_as_percent_of_the_mean_size": 9.9, "mean_absolute_difference_in_changes_between_members_as_percent_of_their_mean_size": 12.9}, "RPBE against r²SCAN+rVV10": {"on_each_member's_sign": {"agree": 1, "disagree": 2}, "on_each_pair's_order": {"agree": 3, "disagree": 0}, "mean_difference": 1.25, "mean_absolute_difference_as_percent_of_the_mean_size": 147.8, "mean_absolute_difference_in_changes_between_members_as_percent_of_their_mean_size": 59.1}}}]}